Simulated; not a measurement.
{"fragment": "CH3C(C)(CH3)NH2", "formula": "C4H8N", "face": "Ir(111)", "about": "Part of a network of reactions for the thermal atomic layer deposition of Ir on itself. The slab was cut from the crystal at rev-vdW-DF2's lattice (a = 3.859 Å), and is 11.1 Å thick, with its lowest 67% of atoms held. In rev-vdW-DF2's tests of this slab with Cl, CO and an adatom, a finer k-mesh than the energies' moved an energy of adsorption by up to 0.02 eV (1.0%), a wider cell (where the site was the same) by 0.05 eV (2.3%), and more held layers by 0.06 eV (2.9%), where the percentages are of those energies' mean size.", "method": "Plane-wave PAW DFT. rev-vdW-DF2 made the structures and vibrations, from starts that learned potentials proposed, and r²SCAN+rVV10, optB88-vdW and RPBE are single points on those structures. optB88-vdW is close kin to rev-vdW-DF2, so their agreement shows little, and RPBE has no dispersion, so it binds large fragments too weakly. A star marks what is adsorbed. Each fragment is alone in its cell on a clean face, where a film that grows is crowded and rough. Energies are electronic, with no zero-point energy unless they say so. The slab is Ir96, with its lowest 64 atoms held, in a cell of 1.03 nm² by 30 Å, with a dipole correction. Its k-mesh is 2×2 shifted for structures and 3×3 shifted for energies, which are extrapolated from a Gaussian smearing of 0.2 eV. Each energy had a search for lower electronic states. rev-vdW-DF2's also tested for a magnet, and the other methods have spin only where it found one. Free molecules and solids were relaxed in rev-vdW-DF2 too, in cells and meshes of their own, and each method has one cutoff for them and the slab. Atoms count as bonded within 1.22 times the sum of their covalent radii plus 0.1 Å, and hollows of different stacking aren't told apart. Wavenumbers are with the slab held still, so by the reduced mass the stretch of a bond to one of its atoms is too low, by up to about half where that atom is much the lighter.", "search": "The learned potential PET-MAD relaxed 112 starts, which were made by docking it at random sites. It then tried 96 changes to the lowest. Another learned potential relaxed 144 more starts. DFT relaxed 5 of the proposed structures.", "known_errors": ["Against 9 binding energies of H, O and small molecules on Ru, Rh and Ir, derived from measurements, the mean absolute error was 0.33 eV (29% of the mean size) in rev-vdW-DF2, 0.49 (43%) in r²SCAN+rVV10, 0.33 (29%) in optB88-vdW and 0.29 (25%) in RPBE. In rev-vdW-DF2, all of them were too strong. RPBE's error is mostly that of NH₃ and two alkanes, which it binds too weakly or not at all. In rev-vdW-DF2, 7 differences between them of over 0.2 eV (0.61 on average) were 25% off, and 100% had the right sign. So rev-vdW-DF2 missed our pass mark (0.2 eV and 25%, with differences under 50% off and 85% right in sign). Trends between faces are barely tested. No measured case had a halogen, a precursor or a large ligand, or was on Mo or a compound.", "A random 75 early fragments were searched again, about three times as hard and from another seed. In rev-vdW-DF2 that found a state over 0.1 eV lower (3% of a mean formation energy) in 6 of them, by at most 0.8 eV. The larger ones among them had had about 50 to 65 starts on PET-MAD, where later ones have 112."], "first_starts_that_became_something_else_on_PET-MAD": {"CH3CC(CH3)NH2*": 3, "CH3C(NH2)CCH2* + H*": 2, "CH3C(NH2)CHCH2*": 1, "cyclo[C(CH3)2CNH2]*": 1}, "formation_energy_eV": {"reaction": "4 CH4(g) + NH3(g) → CH3C(C)(CH3)NH2* + 5.5 H2(g)", "rev-vdW-DF2": 1.88, "r²SCAN+rVV10": 2.04, "optB88-vdW": 1.97, "RPBE": 3.82, "range": "1.94 eV, 80% of their mean size (0.16 eV without RPBE)", "signs": "agree"}, "in_rev-vdW-DF2": {"bonded": "C to 3 Ir; N to 1 Ir", "bonds_to_the_slab_Å": {"C1–Ir(s)": [1.98, 1.99, 2.11], "N11–Ir(s)": [2.16]}, "own_bonds_Å": {"C1–C2": 1.53, "C2–C3": 1.52, "C2–C7": 1.52, "C2–N11": 1.52}, "bader_charge_e": -0.08, "bader_charges_e": {"C1": -0.39, "C2": 0.32, "C3": 0.01, "C7": 0.01, "N11": -0.93}, "work_function_eV": {"clean": 5.75, "with_it": 4.33}, "d_band_centre_of_the_bonded_atoms_when_clean_eV": -2.13, "largest_move_of_a_slab_atom_Å": 0.19, "wavenumbers_cm-1": "68 96 125 230 232 251 281 343 392 406 521 582 616 656 784 903 923 968 971 997 1019 1141 1203 1248 1348 1367 1417 1427 1436 1449 1544 2932 2935 3001 3004 3021 3025 3328 3417", "poses_and_their_eV_above_it_on_the_structures_mesh": [["C to 3 Ir; N to 1 Ir", 0.0], ["C to 3 Ir; N to 1 Ir", 0.1], ["C to 3 Ir; N to 1 Ir", 0.12], ["C to 3 Ir", 0.32]], "structure_Å": "C1 0.00 0.00 1.26; C2 -0.01 0.54 2.69; C3 1.27 0.22 3.46; H4 1.25 0.70 4.45; H5 1.35 -0.87 3.59; H6 2.16 0.55 2.90; C7 -1.26 0.16 3.47; H8 -1.25 0.64 4.46; H9 -1.29 -0.93 3.60; H10 -2.17 0.46 2.92; N11 -0.04 2.01 2.33; H12 -0.89 2.49 2.62; H13 0.79 2.54 2.64; Ir(s) -1.44 -0.67 0.07; Ir(s) 1.42 -0.68 0.07; Ir(s) -0.02 1.80 0.17"}, "run_times": ["a search for a fragment's poses with the learned potential PET-MAD (109 atoms): 813 s on 16 vCPUs (AMD EPYC).", "relaxations with a learned potential, and not DFT (109 atoms): 35 s on one shared H100.", "rev-vdW-DF2 relaxation of a slab, 6 runs (96 to 109 atoms): 58 to 388 s each on 16 vCPUs (AMD EPYC).", "rev-vdW-DF2 single point on a slab, with a search for lower electronic states, 3 runs (96 to 109 atoms): 37 to 526 s each on 16 vCPUs (AMD EPYC).", "r²SCAN+rVV10 single point on a slab, with a search for lower electronic states, 2 runs (96 to 109 atoms): 276 to 442 s each on 16 vCPUs (AMD EPYC).", "optB88-vdW single point on a slab, with a search for lower electronic states, 2 runs (96 to 109 atoms): 70 to 134 s each on 16 vCPUs (AMD EPYC).", "RPBE single point on a slab, with a search for lower electronic states, 2 runs (96 to 109 atoms): 52 to 85 s each on 16 vCPUs (AMD EPYC).", "rev-vdW-DF2 force constants of an adsorbate by finite differences in the DFT code, 3 runs (109 atoms): 675 to 1,166 s each on 16 vCPUs (AMD EPYC)."]}